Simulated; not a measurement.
{"step": "CpH* → (Cp)* + H*", "abbreviations": {"CpH": "cyclopentadiene, C5H6", "Cp": "cyclopentadienyl, C5H5"}, "face": "Ru(0001)", "about": "Part of a network of reactions for the thermal atomic layer deposition of Ru on itself. The slab was cut from the crystal at rev-vdW-DF2's lattice (a = 2.711, c = 4.276 Å), and is 6.4 Å thick, with its lowest 50% of atoms held. In rev-vdW-DF2's tests of this slab with Cl, CO and an adatom, a finer k-mesh than the energies' moved an energy of adsorption by up to 0.01 eV (0.5%), a wider cell (where the site was the same) by 0.01 eV (0.6%), and more held layers by 0.07 eV (3.3%), where the percentages are of those energies' mean size.", "method": "Plane-wave PAW DFT in our DFT code. rev-vdW-DF2 made the structures and vibrations, from starts that learned potentials proposed, and r²SCAN+rVV10, optB88-vdW and RPBE are single points on those structures. optB88-vdW is close kin to rev-vdW-DF2, so their agreement shows little, and RPBE has no dispersion, so it binds large fragments too weakly. A star marks what is adsorbed. Each fragment is alone in its cell on a clean face, where a film that grows is crowded and rough. Energies are electronic, with no zero-point energy unless they say so. The slab is Ru64, with its lowest 32 atoms held, in a cell of 1.02 nm² by 22.5 Å, with a dipole correction. Its k-mesh is 2×2 shifted for structures and 3×3 shifted for energies, which are extrapolated from a Gaussian smearing of 0.2 eV. Each energy had a search for lower electronic states. rev-vdW-DF2's also tested for a magnet, and the other methods have spin only where it found one. Wavenumbers are with the slab held still, so by the reduced mass the stretch of a bond to one of its atoms is too low, by up to about half where that atom is much the lighter. Reactants and products are each at their lowest found, and apart, from runs that aren't among those timed here. Free molecules and solids were relaxed in rev-vdW-DF2 too, in cells and meshes of their own, and each method has one cutoff for them and the slab. Atoms count as bonded within 1.22 times the sum of their covalent radii plus 0.1 Å, and hollows of different stacking aren't told apart.", "search": "The learned potential PET-MAD began 18 scans and 40 guesses with the bonds half made, and refined the lowest, which it also tried at 24 other places. Another learned potential climbed from 32 copies of the lowest tops. DFT tried 2 of the lowest paths, and a lower one may exist. Moves between sites and conformers are taken to be faster than the step. One calculator jumped between all these structures, which is the likely cause of any warning on its trajectory's energy.", "known_errors": ["Against 15 barriers of small molecules on Ru, Rh, Ir and NiAl, derived from measurements (three are those of functionals that match molecular beams, one of them RPBE), the mean absolute error was 0.41 eV (46% of the mean size) in rev-vdW-DF2, 0.50 (55%) in r²SCAN+rVV10, 0.35 (39%) in optB88-vdW and 0.16 (18%) in RPBE. On average rev-vdW-DF2 put the 7 from the gas 0.56 eV (77%) too low, the 5 splittings on the surface 0.29 eV (31%) too low and the 3 recombinations 0.28 eV (22%) too high. In rev-vdW-DF2, 29 differences between them of over 0.2 eV (0.87 on average) were 58% off, and 86% had the right sign. So rev-vdW-DF2 missed our pass mark (0.2 eV and 25%, with differences under 50% off and 85% right in sign). RPBE met it. Trends between faces are barely tested. No measured case had a halogen, a precursor or a large ligand, or was on Mo or a silicide.", "A random 162 steps were searched again on PET-MAD alone, about three times as hard and from another seed. In rev-vdW-DF2 its top was over 0.1 eV lower (about 14% of a typical barrier) in 24, and that much higher in 11. Only 10 of the lower ones were converged saddles that lead to the products, and those were at most 0.5 eV lower.", "As a test of the program alone, VASP made r²SCAN+rVV10 single points on the same structures for 1099 steps of smaller fragments without spin. Its barriers differed from our DFT code's by a mean 0.004 eV (0.6% of their mean size), and by at most 0.03."], "outcome": "The top is a saddle that was converged on DFT's forces, with a negative curvature along its mode. DFT relaxations from its two sides gave the structures before and after it. Those could stop at 0.05 eV/Å, so either may be a shelf and no true minimum.", "top_above_the_reactants_eV": {"rev-vdW-DF2": 0.27, "r²SCAN+rVV10": 0.29, "optB88-vdW": 0.34, "RPBE": 0.34, "range": "0.07 eV, 23% of their mean size (0.07 eV without RPBE)"}, "top_above_the_free_molecule_eV": {"rev-vdW-DF2": -2.1, "r²SCAN+rVV10": -2.44, "optB88-vdW": -1.87, "RPBE": -0.53, "range": "1.91 eV, 110% of their mean size (0.57 eV without RPBE)", "signs": "agree"}, "reaction_energy_eV": {"rev-vdW-DF2": -0.69, "r²SCAN+rVV10": -0.73, "optB88-vdW": -0.63, "RPBE": -0.59, "range": "0.14 eV, 21% of their mean size (0.10 eV without RPBE)", "signs": "agree"}, "rates": {"about": "By transition-state theory, at kT/h over the highest in free energy of the top and the two sides, with no tunnelling, diffusion or count of equivalent paths. Where two fragments meet, a constant is per site, and is to be multiplied by both coverages. The adsorbate's atoms vibrate harmonically on a rigid slab, with imaginary modes and those under 50 cm⁻¹ raised to that, which understates the entropy of what is loosely bound.", "°C": [200, 300, 400], "forward": {"rev-vdW-DF2_zero_point_change_to_the_top_eV": -0.13, "rev-vdW-DF2_prefactor_over_the_top_at_300_°C_per_s": "1.2e+13", "log10_rate_constant_per_s": {"rev-vdW-DF2": [11.5, 11.9, 12.1], "r²SCAN+rVV10": [11.3, 11.7, 12.0], "optB88-vdW": [10.8, 11.2, 11.6], "RPBE": [10.8, 11.3, 11.6], "range": [0.7, 0.7, 0.5], "range_without_RPBE": [0.7, 0.7, 0.5]}}, "backward": {"rev-vdW-DF2_zero_point_change_to_the_top_eV": -0.01, "rev-vdW-DF2_prefactor_over_the_top_at_300_°C_per_s": "5.7e+12", "log10_rate_constant_per_s": {"rev-vdW-DF2": [2.6, 4.4, 5.7], "r²SCAN+rVV10": [2.0, 3.9, 5.2], "optB88-vdW": [2.4, 4.2, 5.5], "RPBE": [2.9, 4.7, 5.9], "range": [0.9, 0.8, 0.7], "range_without_RPBE": [0.6, 0.5, 0.5]}}, "from_the_gas": {"about": "Of an ideal gas that is trapped at every collision, and then either leaves or takes this step, on 15 sites a nm².", "collisions_per_site_and_s_at_10_Pa": [9900.0, 9000.0, 8300.0], "log10_chance_per_collision": {"rev-vdW-DF2": [0.0, 0.0, 0.0], "r²SCAN+rVV10": [0.0, 0.0, 0.0], "optB88-vdW": [0.0, 0.0, 0.0], "RPBE": [0.0, 0.0, -0.2], "range": [0.0, 0.0, 0.2], "range_without_RPBE": [0.0, 0.0, 0.0]}}}, "in_rev-vdW-DF2": {"apart": {"CpH*": "C to 1 Ru (×4); H to 1 Ru", "(Cp)*": "C to 1 Ru (×5)", "H*": "H to 3 Ru"}, "along_the_path": {"before": {"eV_against_the_top_on_the_structures_mesh": -0.24, "parting_C7–H9_Å": 1.15, "bonded": "C to 1 Ru (×4); H to 1 Ru"}, "top": {"eV_against_the_top_on_the_structures_mesh": 0.0, "parting_C7–H9_Å": 1.49, "bonded": "C to 1 Ru (×5); H to 1 Ru"}, "after": {"eV_against_the_top_on_the_structures_mesh": -0.8, "parting_C7–H9_Å": 2.6, "bonded": "C to 1 Ru (×5); H to 3 Ru"}}, "at_the_top": {"bonds_to_the_slab_Å": {"C1–Ru(s)": [2.22], "C3–Ru(s)": [2.23], "C5–Ru(s)": [2.24], "C7–Ru(s)": [2.25], "H9–Ru(s)": [1.68], "C10–Ru(s)": [2.25]}, "own_bonds_Å": {"C1–C3": 1.48, "C3–C5": 1.44, "C5–C7": 1.5, "C1–C10": 1.44, "C7–C10": 1.5}, "bader_charge_e": -0.34, "bader_charges_e": {"C1": -0.12, "C3": -0.12, "C5": -0.13, "C7": -0.1, "C10": -0.13}, "work_function_eV": {"clean": 5.3, "with_it": 4.32}, "d_band_centre_of_the_bonded_atoms_when_clean_eV": -1.46, "largest_move_of_a_slab_atom_Å": 0.11, "wavenumbers_cm-1": "937i 69 108 114 301 302 380 418 557 629 728 729 762 764 850 888 904 937 951 1030 1033 1086 1204 1221 1278 1310 1336 1852 2934 3064 3069 3081 3090", "structure_Å": "C1 0.00 0.00 2.17; H2 -0.40 -0.91 2.62; C3 -0.76 1.27 2.18; H4 -1.75 1.36 2.62; C5 0.18 2.36 2.15; H6 -0.04 3.34 2.57; C7 1.57 1.80 2.22; H8 2.14 2.13 3.10; H9 2.70 2.50 1.53; C10 1.40 0.31 2.13; H11 2.16 -0.36 2.55; Ru(s) 0.70 -0.32 0.09; Ru(s) -0.68 2.08 0.10; Ru(s) 2.06 2.07 0.03"}}, "notes": ["No barrier was sought between the gas and its adsorbed state."], "run_times": ["a search for a fragment's poses with the learned potential PET-MAD (75 atoms): 185 s on 16 vCPUs (AMD EPYC).", "a search for a step's saddles with the learned potential PET-MAD (75 atoms): 537 s on 16 vCPUs (AMD EPYC).", "rev-vdW-DF2 search for a saddle and its ends in our DFT code, with the learned potential PET-MAD choosing the steps (75 atoms): 330 s on 16 vCPUs (AMD EPYC).", "rev-vdW-DF2 relaxation of a slab in our DFT code (64 atoms): 29 s on 16 vCPUs (AMD EPYC).", "rev-vdW-DF2 single point on a slab in our DFT code, with a search for lower electronic states, 3 runs (64 to 75 atoms): 16 to 310 s each on 16 vCPUs (AMD EPYC).", "r²SCAN+rVV10 single point on a slab in our DFT code, with a search for lower electronic states, 2 runs (64 to 75 atoms): 119 to 130 s each on 16 vCPUs (AMD EPYC).", "optB88-vdW single point on a slab in our DFT code, with a search for lower electronic states, 2 runs (64 to 75 atoms): 32 to 40 s each on 16 vCPUs (AMD EPYC).", "RPBE single point on a slab in our DFT code, with a search for lower electronic states, 2 runs (64 to 75 atoms): 24 to 38 s each on 16 vCPUs (AMD EPYC).", "searches for saddles and their ends with a learned potential, and not DFT (75 atoms): 13 s on one shared H100.", "rev-vdW-DF2 force constants of an adsorbate by finite differences in our DFT code, 2 runs (75 atoms): 322 to 386 s each on 16 vCPUs (AMD EPYC)."]}